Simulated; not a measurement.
{"formula": "CaRuAs2", "space_group": "P4/nmm", "property": "plasma frequency and Fermi velocity", "method": {"name": "r²SCAN", "program": "The DFT code and BoltzTraP2 26.3.1", "known_error": "In our tests on 28 metals, its plasma frequencies missed the measured ones by 13% in the median and were mostly too high, most of all in the magnets Fe and FeSn, at 1.7 and 2.6 times the measured."}, "notes": ["BoltzTraP2 interpolated the bands from 14718 irreducible k-points. The sums over the Fermi surface are at 300 K, without spin–orbit coupling. The plasma frequency is Drude's, unscreened. All electrons are taken to have one mean free path λ, which isn't calculated. Correlations that make electrons heavier are left out."], "caution": "Some of these results are doubtful; see the notes after them.", "structure": {"origin_choice": 2, "cell": {"a": 4.022, "c": 10.09}, "sites": [["Ca", "2c", 0.25, 0.25, 0.2713], ["Ru", "2a", 0.75, 0.25, 0], ["As", "2b", 0.75, 0.25, 0.5], ["As", "2c", 0.25, 0.25, 0.8656]], "relaxed_in": "r²SCAN", "starting_structure": "a calculated one from the Alexandria database"}, "values": {"plasma_frequency_eV": 5.52, "rms_fermi_velocity_1e5_m_per_s": 7.75, "resistivity_times_mean_free_path_1e-16_ohm_m2": 15.8, "lowest_plasma_frequency_eV": 0.66, "highest_plasma_frequency_eV": 6.75, "resistivity_times_mean_free_path_along_best_axis_1e-16_ohm_m2": 10.7, "resistivity_times_mean_free_path_along_worst_axis_1e-16_ohm_m2": 358}, "ground_state": {"method": "r²SCAN", "program": "dft", "energy_above_hull_meV_per_atom": 76, "magnetic_order": "none"}, "notes_on_the_results": {"notes": ["The plasma frequency is 6.75 eV in the ab plane and 0.66 along c, with a root mean square of 5.52. On their own k-mesh, these sums have 0.40 states per eV and atom at the Fermi level.", "The resistivity times λ is 10.7 × 10⁻¹⁶ Ω m² in the ab plane and 358 along c, with a harmonic mean of 15.8.", "These figures aren't quite converged: between the two densest k-meshes that were used, the lowest, the middle and the highest plasma frequency differ by 0.07, 0.16 and 0.16 eV, and their root mean square by 2%."]}, "run_times": {"this_property": ["r²SCAN single point with band energies, 2 runs (8 atoms, 294 k-points): 12 s (bands at 56 k-points) and 14 s (bands at 135 k-points) on 4 vCPUs (AMD EPYC).", "r²SCAN single point with band energies, 20 runs (8 atoms, 294 k-points): from 9 s (bands at 315 k-points) to 73 s (bands at 1,779 k-points) on 16 vCPUs (AMD EPYC), summing to 8.0 min.", "BoltzTraP2, band interpolation and Boltzmann transport, 5 runs (8 atoms, 7 bands): from 7 s (56 irreducible k-points) to 45 s (2,023 irreducible k-points) on 4 vCPUs (AMD EPYC), summing to 87 s.", "BoltzTraP2, band interpolation and Boltzmann transport, 2 runs (8 atoms, 7 bands): 3.2 min (5,338 irreducible k-points) and 21 min (14,718 irreducible k-points) on 32 vCPUs.", "Together these used 15 vCPU-hours."]}}